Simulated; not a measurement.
{"formula": "Cu2ZnSiTe3S", "space_group": "Cm", "property": "point defect", "of": {"defect": "Te on S's site"}, "method": {"name": "r²SCAN supercell at one k-point, searched from several starting structures in PBEsol, corrected for its size, and set against HSE06's band edges", "program": "VASP 6.6.1, with our DFT code for the band edges and the permittivity, and pydefect 0.10.1 for the correction", "known_error": "This sort of defect wasn't checked systematically, but donors' levels deeper than 0.1 eV were 0.4 eV from measured ones on average, and anion vacancies' 0.6 eV; formation energies were 0.5 eV off for Schottky and Frenkel pairs, nearly all in halides, and a like calculation of neutral oxygen vacancies was 0.8 eV off."}, "notes": ["Charges from +2 to −2 were calculated, in a supercell of 48 atoms whose images lie 10.8 Å apart. There, at one mean-value k-point, away from Γ, VASP relaxed 16 defect structures with PBEsol, and then, with r²SCAN, the best at each charge that the defect held. A relaxation stops, often at its first step in the second functional, once it is predicted to gain under 4 meV more in the first or 8 meV in the second, and that gain is counted. One that runs out of steps may have up to 50 meV left. The size correction (after Kumagai and Oba) uses a static permittivity of 11.8 to 12.3 by axis.", "An electron that might trap itself beside it wasn't sought. Only the nearest neighbours are listed, so longer bonds may be left out.", "The remaining notes are on the crystal's structure and ground state.", "r²SCAN puts Cu's and Ag's filled d levels too high, so such a compound's gap is typically 0.6 to 1.1 eV too narrow, and can close."], "caution": "Some of these results are doubtful; see the notes after them.", "structure": {"cell": {"a": 8.15, "b": 8.236, "c": 7.008, "beta": 124.71}, "sites": [["Cu", "4b", 0, 0.2234, 0], ["Zn", "2a", 0.4683, 0, 0.4627], ["Si", "2a", 0.0046, 0, 0.4626], ["Te", "2a", 0.6222, 0, 0.2084], ["Te", "4b", 0.12, 0.2422, 0.7334], ["S", "2a", 0.1074, 0, 0.2331]], "relaxed_in": "r²SCAN", "starting_structure": "a calculated one from the Open Quantum Materials Database"}, "values": {"host_band_gap_eV": 1.11, "stable_charges": [0], "transition_levels": [], "formation_energy_with_fermi_level_at_valence_band_top_eV": {"0": -0.09}, "formation_energy_with_fermi_level_in_mid_gap_eV": -0.09, "growth_for_these_energies": {"favours_the_defect": "most", "chemical_potentials_from_elements_at_0_K_eV": {"Te": -0.18, "S": -1.05}, "in_equilibrium_with": ["the phases into which the crystal would decompose, in its place", "solid Cu₄Si from our own calculations", "solid SiS₂ from the Materials Project", "solid ZnTe from the Materials Project", "solid Cu₃SiTe₄ from Alexandria", "solid Cu₂ZnSiS₄ from the Materials Project"]}}, "ground_state": {"method": "r²SCAN", "program": "our DFT code", "energy_above_hull_meV_per_atom": 48, "magnetic_order": "none"}, "notes_on_the_results": {"notes": ["Aligned by the mean electrostatic potential, HSE06's valence-band top lies 0.45 eV below r²SCAN's, and its conduction-band bottom 0.09 eV above r²SCAN's, whose gap is 0.56 eV with the supercell's settings. These values leave out spin–orbit coupling, which narrows the ground state's gap by 0.06 eV. Unless it is said below, a deep level stays put while those edges move, so its depth changes by that edge's shift.", "The defect is neutral at every Fermi level, with no level in the gap.", "At a charge of 0, it has 2 Cu at 2.52 Å, 1 Si at 2.52 Å and 1 Zn at 2.64 Å, where S had 1 Si at 2.20 Å, 2 Cu at 2.28 Å and 1 Zn at 2.42 Å.", "These energies put the crystal 48 meV per atom above its competing phases of other formulas, so it is taken as level with them, which narrows the chemical potentials' range or fixes them.", "With the Fermi level at the valence-band top, the formation energy is 3.26 eV at a charge of −2. By these runs that charge is never stable, and in a larger cell the defect may not keep it.", "When neutral it costs about nothing, so it mixes freely with the host."]}, "run_times": {"this_property": ["Our DFT code, r²SCAN single point (8 atoms, 60 k-points): 8 s on 4 vCPUs (Intel Xeon 6975P-C).", "Our DFT code, HSE06 single point with band energies (8 atoms, 75 k-points, bands at 3 k-points): 1.8 min on 16 vCPUs (AMD EPYC).", "Our DFT code, r²SCAN single point with band energies (8 atoms, 100 k-points, bands at 4 k-points): 17 s on 4 vCPUs (Intel Xeon Platinum 8488C).", "Our DFT code, r²SCAN DFPT Γ-point phonons, permittivity and Born charges with their ground state (8 atoms, 200 k-points, further k-points of its own for the field's response): 2.2 min on 16 vCPUs (AMD EPYC).", "pydefect, finite-size charge corrections, 14 runs: 2 to 3 s each on 4 vCPUs, summing to 29 s.", "Its runs, timed or not, include those on the perfect crystal, and any on an element, but not those behind its hull of competing phases."]}}